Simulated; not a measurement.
{"formula": "RbPdTeO6", "space_group": "P312", "property": "relaxed structure and formation energy", "method": {"name": "r²SCAN", "program": "dft", "known_error": "On oxides and halides in our tests, it missed measured formation enthalpies by 0.07 eV per atom and volumes by 1% on average. Its competing phases and elements may have used any of our builds. Put on one zero, their energies agreed within 0.13 meV per atom in nine of ten, but about one magnetic run in fifty ended in another state."}, "notes": ["A learned potential took the relaxation's first steps, and DFT finished it. No distortion of lower symmetry was looked for, except any that an order of spins or orbitals brings, so the crystal may be unstable against one.", "The values with spin–orbit coupling rest on a further run, with no atom moved and the spins started along c. All the others leave it out.", "The hull is built from a list of measured and predicted phases of these elements, in the same method. Most of those were relaxed by a learned potential and then loosely by DFT, which in a few left the potential's cell as it was.", "In our tests the cohesive energies of 22 transition metals missed by 0.4 eV per atom on average, and a compound carries its elements' errors in proportion.", "The states at the Fermi level are averaged over about 0.1 eV.", "The formation energy is relative to bcc Rb, fcc Pd (ferromagnetic in r²SCAN, unlike the real metal; the moments lower that metal by about 10 meV per Pd atom), trigonal Te and O₂ molecules.", "Our list of phases has no other structure of this formula, so none was compared.", "Without a U, r²SCAN can turn an insulating oxide or halide with moments into a metal.", "r²SCAN can give a metal moments that are too large, or that the real one lacks, and can choose the wrong order."], "caution": "Some of these results are doubtful; see the notes after them.", "values": {"formation_energy_eV_per_atom": -0.931, "energy_above_hull_meV_per_atom": 85, "cohesive_energy_eV_per_atom": 3.62, "band_gap_eV": 0.0, "states_at_fermi_level_per_eV_per_atom": 0.3, "unenhanced_sommerfeld_coefficient_mJ_per_K2_per_mol_of_atoms": 0.71, "density_g_per_cm3": 4.62, "volume_Å3_per_atom": 16.61, "magnetic_order": "ferromagnetic", "kind_of_order_is_decided_in_this_method": false, "net_moment_μB_per_formula_unit": 1.0, "formation_energy_with_spin_orbit_eV_per_atom": -0.926, "band_gap_with_spin_orbit_eV": 0.0, "states_at_fermi_level_with_spin_orbit_per_eV_per_atom": 0.31, "dimensions_of_bonding": 3, "is_polar": false, "nearest_neighbours_Å": {"Te–O": 1.94, "Pd–O": 1.98, "Rb–O": 2.89}, "neighbours": {"Rb": "6 O at 2.89 Å", "Pd": "6 O at 1.98 Å [PdO₆ octahedron, angles 80 to 97°]", "Te": "6 O at 1.94 Å [TeO₆ octahedron, angles 82 to 97°]", "O": "1 Te at 1.94 Å, 1 Pd at 1.98 Å (Te–O–Pd 99°) and 1 Rb at 2.89 Å"}, "lowest_mixture_of_other_formulas": [{"formula": "Rb2PdTe3O12", "space_group": "R-3m", "share_of_atoms": 0.615, "formation_energy_eV_per_atom": -1.195, "structure_is_by_analogy": true}, {"formula": "RbPd3O6", "space_group": "C2/m", "share_of_atoms": 0.256, "formation_energy_eV_per_atom": -0.734, "structure_is_from": "our own calculations"}, {"formula": "O2", "space_group": "C2/m", "share_of_atoms": 0.068, "formation_energy_eV_per_atom": -0.028, "structure_is_from": "the Materials Project"}, {"formula": "Rb2TeO4", "space_group": "P4_122", "share_of_atoms": 0.06, "formation_energy_eV_per_atom": -1.517, "structure_is_by_analogy": true}], "energy_above_that_mixture_meV_per_atom": 85}, "structure": {"cell": {"a": 5.177, "c": 6.441}, "sites": [["Rb", "1a", 0, 0, 0], ["Pd", "1d", "1/3", "2/3", 0.5], ["Te", "1f", "2/3", "1/3", 0.5], ["O", "6l", 0.3798, 0.0057, 0.67]], "relaxed_in": "r²SCAN", "before_relaxation": {"source": "a calculated one from the Alexandria database", "space_group": "P312", "cell": {"a": 5.267, "c": 6.491}, "sites": [["Rb", "1a", 0, 0, 0], ["Pd", "1d", "1/3", "2/3", 0.5], ["Te", "1f", "2/3", "1/3", 0.5], ["O", "6l", 0.3818, 0.0066, 0.6718]]}}, "notes_on_the_results": {"notes": ["Through its 6 O, Pd shares edges with 3 Te. Through its 6 O, Te shares edges with 3 Pd. That count leaves out Rb.", "The magnetic order is undecided, since the lowest states are too close to rank with confidence.", "The Pd ions lie on a symmetry axis and, by a rough count from the net moment, may have their d level partly filled. Uniform strains that split it led to no clearly lower state, but no run started from a Jahn–Teller distortion that alternates from ion to ion. So r²SCAN could have missed a gap that needs such a distortion, or an order of the orbitals or charges."]}, "run_times": {"relaxation_and_ground_state": ["The learned potential PET-MAD, first guess at the structure, which DFT may not use (9 atoms): 13 s on 4 vCPUs (Intel Xeon).", "r²SCAN single point, 9 runs: from 9 s (9 atoms, 150 k-points, spin-polarised, light settings) to 24 s (18 atoms, 75 k-points, spin-polarised, light settings) on 4 vCPUs (Intel Xeon), summing to 2.4 min.", "r²SCAN single point, 6 runs (spin-polarised): from 12 s (18 atoms, 96 k-points, light settings) to 36 s (36 atoms, 48 k-points, light settings) on 16 vCPUs (Intel Xeon), summing to 1.9 min.", "r²SCAN relaxation, 6 runs (spin-polarised): from 20 s (9 atoms, 294 k-points, 5 steps) to 4.5 min (36 atoms, 72 k-points, 7 steps) on 16 vCPUs (Intel Xeon), summing to 11 min.", "r²SCAN single point with band energies, 3 runs (9 atoms, 768 k-points, spin-polarised): from 20 s (bands at 25 k-points) to 31 s (bands at 196 k-points) on 16 vCPUs (Intel Xeon), summing to 81 s.", "r²SCAN single point with density of states (9 atoms, 180 k-points, 1,440-point k-mesh for the density of states, spin-polarised): 14 s on 16 vCPUs (Intel Xeon).", "r²SCAN+SOC single point with density of states (9 atoms, 180 k-points, 1,440-point k-mesh for the density of states): 37 s on 16 vCPUs (Intel Xeon).", "Together these used 4.1 vCPU-hours."]}}